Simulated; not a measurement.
{"subject": "A step of wet etching: the Si–O bond of Si(OSiH₃)₂(CH₃)–OSiH₃, attacked in water by NH₂O⁻, with 3 further water molecules", "context": "The cluster is a free molecule that stands for one site of a low-k organosilicate, with no lattice to hold it. The etchant is met in alkalis with hydroxylamine. Clusters and etchants are crossed systematically, so this needn't be a workable etch, and one step's rate isn't a film's etch rate.", "cluster_smiles": "C[Si:1](O[SiH3])(O[SiH3])[O:2][SiH3]", "etchant_smiles": "[O-:3]N", "numbered_atoms": "1 is the centre, 2 leaves it, and 3 or an atom like it attacks. Protons on N, O, S and halogens are free to move, so the names are of the starting forms.", "total_charge": -1, "method": {"search": "A learned potential (OrbMol-v2), with a correction for the solvent that we fitted to DFT, searched at random for the complexes, intermediates and saddles, with protons passing directly or by way of the other molecules. It kept only paths on which the named etchant breaks the named bond, though a water may bind the centre too, and which leave the cluster's other bonds whole. So an attack by another of the molecules, on another bond or on a capping group may be faster. Most of that search ran on a quicker network that we taught to copy the potential, which then refined the lowest. All structures are closed shells, so no path by way of radicals, or of the solid's own electrons and holes, was searched.", "structures_and_vibrations": "B3LYP-D4 in PySCF, in a C-PCM continuum of water with SMD's radii (but at least 2 Å for metals), then converged the lowest candidates, followed each saddle downhill to both its ends by relaxations in short steps, and gave the vibrations, by differences of its forces. Its basis is def2-SVP on H to F, and def2-TZVP on heavier atoms without the main groups' f functions, with diffuse functions on N, chalcogens and halogens. Every structure, vibration and energy here is from DFT or beyond. ", "energies": "Final energies are single points by PySCF, in the def2-TZVPD basis with density fitting, in SMD's continuum of water at 25 °C, with SMD18's radii for Br and I and at least 2 Å for each metal. Elements past Kr have def2's scalar-relativistic core potentials, and there is no other relativity, no spin–orbit coupling and no counterpoise correction. The second continuum is C-PCM, with 1.2 times the van der Waals radii (1.32 Å for H, and at least 2.4 Å for metals) and no surface tensions. The values in a vacuum are on the same structures. There most ions with two or more negative charges don't bind their last electrons, which only the basis holds in. CCSD(T) is a composite estimate of its basis limit in a vacuum, with ωB97M-V's solvation energy added: Hartree–Fock in quadruple zeta, MP2's correlation extrapolated from triple and quadruple zeta (both by PySCF), and Psi4's DLPNO-CCSD(T) less its local MP2 in triple zeta, with its normal cut-offs, but for a tight one on pairs and looser ones on triples. The bases are jun-cc-pV(n+d)Z for H, B to F and Al to Cl, cc-pwCVnZ for the d block, and aug-cc-pwCVnZ less its highest diffuse shell for the heavier p block, with core potentials from Cu on. The d block's outer cores and the heavier p block's d shells are correlated, and other cores are frozen. On 14 small reactions of ours, the local approximation was 0.014 eV (0.6% of their mean size) from canonical CCSD(T) on average, and at most 0.04 eV (3%), and bound every complex a little too weakly.", "charges_and_bond_orders": "Charges, Wiberg's bond orders (both in intrinsic atomic orbitals) and frontier levels are ωB97M-V's in SMD. Atoms are numbered by their lines in that point's own structure, and angles are in degrees.", "free_energies": "A free energy adds to each method's energy the zero-point and thermal terms of a rigid rotor and harmonic oscillator, with Grimme's free-rotor entropy for soft modes, at 1 mol/L. Each state is the lowest arrangement that was found for it, with no symmetry number or entropy of conformers, so values are for one bond. Changes of conformer and of hydrogen bonds, the moves of protons away from an intermediate's centre or within the reactants' and products' complexes, and a metal's uptake of water are all taken to be fast.", "barriers_and_rates": "The barrier is the largest rise in free energy along the path, from the separate reactants, their complex, or any intermediate that is reached before that rise's top. B3LYP-D4, with estimated thermal terms, judges which minima off the path are so reached. But where such a minimum seemed deep enough to raise the barrier, and its way in lay within about 30 kJ/mol of that top, ωB97M-V at 25 °C settles it for all methods. Every method's barrier is along the path that is lowest by ωB97M-V, which needn't be its own lowest. Rates are Eyring's, with no tunnelling or recrossing. The continuum is that of pure water at 25 °C at every temperature, which is a rough stand-in for a hot or concentrated bath, and its own entropy is counted in the energy. Bringing molecules together costs a gas's entropy here, so a barrier from the separate reactants probably grows too fast with temperature, by roughly 15 kJ/mol in 100 K, and these rates give no reliable activation energy."}, "known_errors": "These calculations missed their check against measurements, in every method. On 31 measured rates of molecules in water, ωB97M-V's barriers are 13 kJ/mol (17%) off on average, which is over a hundredfold in rate. It orders 49 of 53 clearly different pairs of molecules' rates rightly, but its differences are about as far off as the measured ones are large. Against 19 etch rates of Si, Ge and their compounds, each taken as one site's barrier, it's 27 kJ/mol (30%) off, and orders only 16 of 21 clear pairs rightly, so it doesn't predict selectivities. Its 22 activation energies are 30 kJ/mol (51%) too low on average. No molecule tested an oxidation, fluoride's attack on Si, or any bond of Si or Ge but Si–O, and nothing tested HfO₂, ZrO₂, a low-k film or any III–V compound but AlN. For Si–O bonds, ωB97M-V's barriers are 13 kJ/mol (19%) too high on average for four methylsiloxanes with H₃O⁺ and OH⁻, but 30 (30%) too low against six etch rates of silica. In our own tests, three new searches in place of the one, with an earlier and less thorough way of following them up, moved 102 barriers by 4 kJ/mol (6%) on average, 13 of them by over 10, and by at most 26. Converging and vibrating the structures again in a triple-zeta basis on every atom moved 21 smaller cases' barriers by 1.2 kJ/mol (1.4%) on average, and by at most 4. The forces leave out the grid's response. Adding it, on a finer grid, moved 34 structures' free energies by 0.3 kJ/mol on average (0.4% of a typical barrier), and by at most 3.", "separate_reactants": {"about": "The zero of every level is the cluster alone at 1 mol/L, and the etchant together with its waters at 1 mol/L, each in the continuum. The etchant's waters are arranged as in a further search, for forms with fewer hydrogen bonds, whose softer vibrations lower the free energy. ", "cluster": {"centre": "Si2", "centre's_charge": 1.84, "centre's_neighbours": [{"atoms": "Si2–O7", "group": "O(Si), which leaves", "length_ang": 1.637, "bond_order": 0.72, "charge": -1.01, "hydrogen_bonds_accepted": 0}, {"atoms": "Si2–C1", "group": "CH₃", "length_ang": 1.834, "bond_order": 0.82, "charge": -0.93, "angle_from_the_leaving_atom": 111}, {"atoms": "Si2–O3", "group": "O(Si)", "length_ang": 1.637, "bond_order": 0.72, "charge": -1.01, "hydrogen_bonds_accepted": 0, "angle_from_the_leaving_atom": 108}, {"atoms": "Si2–O5", "group": "O(Si)", "length_ang": 1.637, "bond_order": 0.72, "charge": -1.01, "hydrogen_bonds_accepted": 0, "angle_from_the_leaving_atom": 108}], "highest_filled_eV": -10.901, "lowest_empty_eV": 0.839}, "etchant_with_its_waters": {"molecules": "H₂NO⁻ + 3 H₂O", "highest_filled_eV": -8.154, "imaginary_modes_counted_as_real_per_cm": ["20i"]}}, "mechanism": "associative: the centre takes a new group, and the bond breaks afterwards", "lowest_path_found": [{"point": "the reactants' complex", "molecules": "Si₄CH₁₂O₃ + H₂NO⁻ + 3 H₂O", "free_energy_at_25_C_kJ_per_mol": {"ωB97M-V": 43.6, "PBE0-D3(BJ)": 43.9, "r²SCAN-D4": 38.7, "LC-ωPBE-D3(BJ)": 46.5, "ωB97M-V in C-PCM": 52.3}, "energy_without_thermal_terms_by_ωB97M-V_kJ_per_mol": -34.5, "centre": "Si2", "centre's_charge": 1.83, "centre's_neighbours": [{"atoms": "Si2–O7", "group": "O(Si), which leaves", "length_ang": 1.632, "bond_order": 0.73, "charge": -1.0, "hydrogen_bonds_accepted": 0}, {"atoms": "Si2–C1", "group": "CH₃", "length_ang": 1.839, "bond_order": 0.81, "charge": -0.94, "angle_from_the_leaving_atom": 112}, {"atoms": "Si2–O3", "group": "O(Si)", "length_ang": 1.641, "bond_order": 0.72, "charge": -1.0, "hydrogen_bonds_accepted": 1, "angle_from_the_leaving_atom": 107}, {"atoms": "Si2–O5", "group": "O(Si)", "length_ang": 1.634, "bond_order": 0.73, "charge": -1.0, "hydrogen_bonds_accepted": 1, "angle_from_the_leaving_atom": 107}]}, {"point": "saddle 1", "what": "Between the two ends of its descents, Si2–O9 forms.", "unstable_mode_per_cm": "96i", "that_mode_mostly_changes": ["Si2–O9"], "free_energy_at_25_C_kJ_per_mol": {"ωB97M-V": 48.2, "PBE0-D3(BJ)": 53.2, "r²SCAN-D4": 45.9, "LC-ωPBE-D3(BJ)": 53.0, "ωB97M-V in C-PCM": 57.6}, "energy_without_thermal_terms_by_ωB97M-V_kJ_per_mol": -16.1, "centre": "Si2", "centre's_charge": 1.79, "centre's_neighbours": [{"atoms": "Si2–O7", "group": "O(Si), which leaves", "length_ang": 1.646, "bond_order": 0.71, "charge": -1.0, "hydrogen_bonds_accepted": 0}, {"atoms": "Si2–C1", "group": "CH₃", "length_ang": 1.843, "bond_order": 0.82, "charge": -0.91, "angle_from_the_leaving_atom": 119}, {"atoms": "Si2–O3", "group": "O(Si)", "length_ang": 1.642, "bond_order": 0.72, "charge": -1.0, "hydrogen_bonds_accepted": 0, "angle_from_the_leaving_atom": 113}, {"atoms": "Si2–O5", "group": "O(Si)", "length_ang": 1.677, "bond_order": 0.65, "charge": -1.02, "hydrogen_bonds_accepted": 0, "angle_from_the_leaving_atom": 100}, {"atoms": "Si2–O9", "group": "O(N)", "length_ang": 2.617, "bond_order": 0.12, "charge": -0.65, "hydrogen_bonds_accepted": 2, "angle_from_the_leaving_atom": 76}], "other_imaginary_modes_counted_as_real_per_cm": ["53i"]}, {"point": "intermediate 1", "what": "an adduct", "molecules": "Si₄CH₁₄NO₄⁻ + 3 H₂O", "free_energy_at_25_C_kJ_per_mol": {"ωB97M-V": 13.0, "PBE0-D3(BJ)": 22.4, "r²SCAN-D4": 16.4, "LC-ωPBE-D3(BJ)": 19.4, "ωB97M-V in C-PCM": 13.9}, "energy_without_thermal_terms_by_ωB97M-V_kJ_per_mol": -71.0, "centre": "Si2", "centre's_charge": 1.74, "centre's_neighbours": [{"atoms": "Si2–O7", "group": "O(Si), which leaves", "length_ang": 1.689, "bond_order": 0.66, "charge": -1.01, "hydrogen_bonds_accepted": 0}, {"atoms": "Si2–C1", "group": "CH₃", "length_ang": 1.878, "bond_order": 0.77, "charge": -0.91, "angle_from_the_leaving_atom": 122}, {"atoms": "Si2–O3", "group": "O(Si)", "length_ang": 1.688, "bond_order": 0.67, "charge": -1.01, "hydrogen_bonds_accepted": 0, "angle_from_the_leaving_atom": 116}, {"atoms": "Si2–O5", "group": "O(Si)", "length_ang": 1.791, "bond_order": 0.5, "charge": -1.02, "hydrogen_bonds_accepted": 0, "angle_from_the_leaving_atom": 90}, {"atoms": "Si2–O9", "group": "O(N)", "length_ang": 1.841, "bond_order": 0.47, "charge": -0.59, "hydrogen_bonds_accepted": 2, "angle_from_the_leaving_atom": 88}]}, {"point": "saddle 2", "what": "Between the two ends of its descents, Si2–O7 breaks.", "unstable_mode_per_cm": "144i", "that_mode_mostly_changes": ["Si2–O7"], "free_energy_at_25_C_kJ_per_mol": {"ωB97M-V": 50.9, "PBE0-D3(BJ)": 63.6, "r²SCAN-D4": 54.2, "LC-ωPBE-D3(BJ)": 60.1, "ωB97M-V in C-PCM": 55.5}, "energy_without_thermal_terms_by_ωB97M-V_kJ_per_mol": -30.1, "centre": "Si2", "centre's_charge": 1.77, "centre's_neighbours": [{"atoms": "Si2–O7", "group": "O(Si), which leaves", "length_ang": 2.389, "bond_order": 0.18, "charge": -1.03, "hydrogen_bonds_accepted": 2}, {"atoms": "Si2–C1", "group": "CH₃", "length_ang": 1.85, "bond_order": 0.81, "charge": -0.9, "angle_from_the_leaving_atom": 84}, {"atoms": "Si2–O3", "group": "O(Si)", "length_ang": 1.639, "bond_order": 0.71, "charge": -1.0, "hydrogen_bonds_accepted": 0, "angle_from_the_leaving_atom": 79}, {"atoms": "Si2–O5", "group": "O(Si)", "length_ang": 1.643, "bond_order": 0.71, "charge": -0.99, "hydrogen_bonds_accepted": 0, "angle_from_the_leaving_atom": 79}, {"atoms": "Si2–O9", "group": "O(N)", "length_ang": 1.724, "bond_order": 0.62, "charge": -0.67, "hydrogen_bonds_accepted": 0, "angle_from_the_leaving_atom": 177}]}, {"point": "the products' complex", "molecules": "Si₃CH₁₁NO₃ + SiH₃O⁻ + 3 H₂O", "free_energy_at_25_C_kJ_per_mol": {"ωB97M-V": 16.3, "PBE0-D3(BJ)": 20.9, "r²SCAN-D4": 17.9, "LC-ωPBE-D3(BJ)": 24.2, "ωB97M-V in C-PCM": 17.6}, "energy_without_thermal_terms_by_ωB97M-V_kJ_per_mol": -54.4, "centre": "Si2", "centre's_charge": 1.82, "centre's_neighbours": [{"atoms": "Si2–O7", "group": "O(Si), which leaves", "length_ang": 4.427, "bond_order": 0, "charge": -1.04, "hydrogen_bonds_accepted": 3}, {"atoms": "Si2–C1", "group": "CH₃", "length_ang": 1.833, "bond_order": 0.83, "charge": -0.93}, {"atoms": "Si2–O3", "group": "O(Si)", "length_ang": 1.635, "bond_order": 0.73, "charge": -1.01, "hydrogen_bonds_accepted": 0}, {"atoms": "Si2–O5", "group": "O(Si)", "length_ang": 1.63, "bond_order": 0.73, "charge": -1.0, "hydrogen_bonds_accepted": 0}, {"atoms": "Si2–O9", "group": "O(N)", "length_ang": 1.669, "bond_order": 0.68, "charge": -0.65, "hydrogen_bonds_accepted": 1}]}], "barrier": {"at_25_C_kJ_per_mol": {"ωB97M-V": 50.9, "PBE0-D3(BJ)": 63.6, "r²SCAN-D4": 54.2, "LC-ωPBE-D3(BJ)": 60.1, "ωB97M-V in C-PCM": 57.6}, "range_over_the_methods_kJ_per_mol": 12.7, "that_range_as_percent_of_ωB97M-V's_barrier": 25, "by_ωB97M-V_it_runs": "from the separate reactants to saddle 2", "its_parts_by_ωB97M-V_kJ_per_mol": {"energy_in_a_vacuum": -80.1, "the_continuum": 49.9, "zero_point_energy": 15.9, "thermal_enthalpy": -4.5, "minus_T_times_entropy": 69.5}, "the_same_rise_by_the_structures'_B3LYP-D4_kJ_per_mol": 62.3}, "rates": [{"celsius": 25, "barrier_by_ωB97M-V_kJ_per_mol": 50.9, "log10_of_the_rate_per_second_with_1_mol_per_L_of_etchant": {"ωB97M-V": 3.9, "PBE0-D3(BJ)": 1.7, "r²SCAN-D4": 3.3, "LC-ωPBE-D3(BJ)": 2.3, "ωB97M-V in C-PCM": 2.7}, "log10_of_the_dilute_rate_constant_from_the_separate_reactants_by_ωB97M-V_L_per_mol_s": 3.9}, {"celsius": 80, "barrier_by_ωB97M-V_kJ_per_mol": 62.8, "log10_of_the_rate_per_second_with_1_mol_per_L_of_etchant": {"ωB97M-V": 3.6, "PBE0-D3(BJ)": 1.7, "r²SCAN-D4": 3.1, "LC-ωPBE-D3(BJ)": 2.2, "ωB97M-V in C-PCM": 2.7}}], "net_reaction": {"about": "That bond's reaction with the neutral reagent, between separate molecules in the continuum with no explicit water, each at 1 mol/L but for water, which is pure. Against eight measured equilibria, ωB97M-V's net reactions are 28 kJ/mol (109%) too favourable for the four in which HF replaces a borate's OH, and 6 (47%) off on average for the rest.", "smiles": "C[Si](O[SiH3])(O[SiH3])O[SiH3] + NO >> C[Si](ON)(O[SiH3])O[SiH3] + O[SiH3]", "free_energy_at_25_C_kJ_per_mol": {"ωB97M-V": 15.4, "PBE0-D3(BJ)": 19.7, "r²SCAN-D4": 15.5, "LC-ωPBE-D3(BJ)": 20.9, "CCSD(T)": 16.9, "ωB97M-V in C-PCM": 20.2}, "energy_without_thermal_terms_by_ωB97M-V_kJ_per_mol": 13.7}, "other_saddles_or_held_points": {"about": "These are the structures' own B3LYP-D4 energies, with no thermal terms, above the reactants' complex. None is on the paths above.", "list": [{"between": ["intermediate 1", "a side reaction's product"], "is_a_saddle": true, "energy_kJ_per_mol": 14.1, "changing_bonds_ang": ["Si–O 2.48", "Si–O 2.66"]}]}, "starts_in_the_search": 8685, "series": ["Si(OSiH₃)₂R–OSiH₃, in which what changes is the group R on the centre", "Si–OSiH₃, with OSiH₃ or CH₃ on the centre, in which what changes is the number of CH₃ groups on the centre", "Si(OSiH₃)₂(CH₃)–OSiH₃ with each etchant"], "structures_ang": {"the separate cluster": ["C -0.436 2.514 -1.015", "Si -0.142 0.832 -0.345", "O -1.552 0.116 0.077", "Si -2.288 -0.923 1.121", "O 0.814 0.897 0.982", "Si 1.932 0.108 1.898", "O 0.594 -0.116 -1.459", "Si 0.783 -1.652 -2.021", "H 0.515 2.979 -1.320", "H -0.908 3.155 -0.255", "H -1.099 2.469 -1.893", "H -1.984 -0.538 2.520", "H -1.806 -2.304 0.877", "H -3.748 -0.852 0.884", "H 2.375 1.025 2.972", "H 1.325 -1.108 2.493", "H 3.090 -0.284 1.059", "H -0.543 -2.267 -2.273", "H 1.557 -1.586 -3.281", "H 1.519 -2.465 -1.022"], "the reactants' complex": ["C -0.004 -0.456 -3.166", "Si 0.025 -0.290 -1.335", "O 0.531 1.202 -0.877", "Si 0.176 2.802 -1.102", "O 1.036 -1.375 -0.649", "Si 2.610 -1.853 -0.503", "O -1.452 -0.520 -0.683", "Si -2.838 -1.412 -0.690", "O -0.043 -0.254 2.726", "N -1.137 0.616 2.415", "O -0.457 -2.591 1.745", "O 0.128 3.004 2.667", "O 2.026 0.913 1.711", "H -0.680 0.289 -3.615", "H 1.004 -0.305 -3.585", "H -0.353 -1.460 -3.458", "H 0.137 3.099 -2.554", "H -1.140 3.117 -0.500", "H 1.243 3.593 -0.453", "H 2.866 -2.954 -1.462", "H 3.517 -0.720 -0.801", "H 2.827 -2.337 0.877", "H -2.527 -2.843 -0.919", "H -3.726 -0.924 -1.772", "H -3.506 -1.236 0.618", "H -1.918 0.361 3.028", "H -1.454 0.387 1.465", "H -0.110 -2.502 0.845", "H -0.300 -1.658 2.149", "H 0.992 2.651 2.390", "H -0.457 2.183 2.581", "H 1.219 0.429 2.120", "H 1.763 1.046 0.786"], "saddle 1": ["C -1.400 0.007 -1.817", "Si 0.156 -0.383 -0.909", "O 1.181 0.879 -0.677", "Si 2.728 1.196 -0.232", "O 1.009 -1.360 -1.972", "Si 1.817 -1.371 -3.393", "O 0.088 -1.388 0.393", "Si 0.766 -2.827 0.815", "O -1.128 1.004 0.902", "N -0.372 1.023 2.109", "O -3.050 -0.663 1.278", "O -2.102 0.913 4.179", "O -0.874 3.314 -0.213", "H -2.052 0.723 -1.306", "H -1.960 -0.928 -1.984", "H -1.134 0.411 -2.808", "H 3.017 0.598 1.096", "H 3.678 0.636 -1.226", "H 2.896 2.665 -0.163", "H 2.079 0.013 -3.867", "H 1.022 -2.086 -4.423", "H 3.112 -2.073 -3.216", "H 0.286 -3.920 -0.066", "H 0.361 -3.110 2.211", "H 2.247 -2.755 0.740", "H 0.228 1.856 2.085", "H 0.275 0.227 2.061", "H -3.797 -0.145 1.608", "H -2.298 0.020 1.131", "H -2.782 0.304 3.854", "H -1.425 0.955 3.420", "H -0.997 2.398 0.224", "H -1.571 3.867 0.167"], "intermediate 1": ["C -0.953 0.209 -1.793", "Si 0.252 -0.120 -0.390", "O 1.453 0.985 0.041", "Si 3.052 1.019 -0.334", "O 1.415 -0.990 -1.438", "Si 1.675 -1.487 -2.956", "O 0.120 -1.477 0.605", "Si 0.901 -2.920 0.554", "O -0.896 0.758 0.750", "N -0.496 0.901 2.111", "O -3.285 -0.494 0.978", "O -2.392 2.537 3.238", "O -2.228 3.108 0.389", "H -1.846 0.777 -1.502", "H -1.282 -0.749 -2.228", "H -0.440 0.765 -2.596", "H 3.615 2.204 0.367", "H 3.782 -0.180 0.147", "H 3.304 1.194 -1.786", "H 2.963 -2.230 -3.015", "H 1.762 -0.351 -3.916", "H 0.602 -2.397 -3.446", "H 0.382 -3.712 1.700", "H 2.369 -2.787 0.723", "H 0.621 -3.687 -0.685", "H 0.438 1.326 2.091", "H -0.357 -0.048 2.475", "H -2.409 -0.040 0.866", "H -3.061 -1.433 1.048", "H -1.700 1.891 2.894", "H -3.179 1.996 3.402", "H -1.716 2.261 0.372", "H -2.467 3.172 1.334"], "saddle 2": ["C 1.622 -1.741 -0.828", "Si 0.129 -0.679 -0.568", "O 0.214 0.887 -1.041", "Si 0.241 1.967 -2.261", "O -0.856 -0.957 0.717", "Si -2.048 -1.834 1.401", "O 1.403 0.271 1.217", "Si 1.605 -0.547 2.592", "O -0.857 -1.320 -1.829", "N -2.148 -0.693 -1.920", "O 3.345 1.568 0.044", "O -2.763 1.540 -0.184", "O -0.595 2.055 1.641", "H 2.509 -1.115 -1.004", "H 1.481 -2.402 -1.696", "H 1.823 -2.365 0.055", "H 1.588 1.995 -2.886", "H -0.756 1.632 -3.309", "H -0.065 3.310 -1.714", "H -2.987 -0.921 2.095", "H -1.466 -2.772 2.393", "H -2.795 -2.620 0.387", "H 1.710 -2.026 2.404", "H 0.490 -0.340 3.568", "H 2.855 -0.135 3.306", "H -2.825 -1.456 -1.831", "H -2.222 -0.371 -2.889", "H 2.600 1.052 0.488", "H 3.373 1.229 -0.862", "H -1.993 1.675 0.408", "H -2.523 0.769 -0.755", "H 0.153 1.419 1.449", "H -0.242 2.926 1.408"], "the products' complex": ["C 1.611 1.831 1.682", "Si 1.313 0.062 1.305", "O 2.305 -0.921 2.156", "Si 3.127 -2.347 2.073", "O -0.230 -0.363 1.619", "Si -1.253 -1.614 1.929", "O -1.885 1.176 -1.546", "Si -2.585 1.674 -0.185", "O 1.617 -0.157 -0.320", "N 1.391 -1.539 -0.705", "O -1.239 -1.298 -2.163", "O -2.881 1.794 -3.911", "O 0.646 1.827 -2.084", "H 1.429 2.026 2.751", "H 2.650 2.110 1.450", "H 0.935 2.470 1.094", "H 2.191 -3.492 1.997", "H 3.934 -2.455 3.312", "H 4.030 -2.358 0.898", "H -1.869 -2.095 0.674", "H -0.507 -2.725 2.569", "H -2.307 -1.135 2.852", "H -3.748 2.583 -0.446", "H -3.129 0.551 0.641", "H -1.661 2.440 0.706", "H 0.548 -1.504 -1.297", "H 2.179 -1.753 -1.321", "H -1.502 -0.361 -1.906", "H -1.121 -1.264 -3.123", "H -2.277 2.457 -4.275", "H -2.505 1.579 -3.003", "H 1.108 1.165 -1.532", "H -0.316 1.636 -1.892"]}, "run_times": ["search by a learned potential (OrbMol-v2) plus a model of solvation (33 atoms): 808 s on 32 vCPUs (AMD EPYC).", "convergence of saddles, with the descents to their ends, by B3LYP-D4 in C-PCM water, in PySCF, 2 runs (33 atoms): 1,054 to 1,790 s each on 16 vCPUs (AMD EPYC, Intel Xeon).", "relaxation of the lowest candidates by B3LYP-D4 in C-PCM water, in PySCF, 3 runs (33 atoms): 467 to 633 s each on 16 vCPUs (AMD EPYC).", "vibrations by B3LYP-D4 in C-PCM water, in PySCF, 5 runs (33 atoms): 830 to 1,138 s each on 32 vCPUs (AMD EPYC, Intel Xeon).", "search by a learned potential (OrbMol-v2) plus a model of solvation, 3 runs (13 to 20 atoms): 217 to 353 s each on 16 vCPUs (AMD EPYC).", "relaxation of the lowest candidates by B3LYP-D4 in C-PCM water, in PySCF, 2 runs (19 to 20 atoms): 205 to 217 s each on 8 vCPUs (AMD EPYC).", "vibrations by B3LYP-D4 in C-PCM water, in PySCF, 2 runs (19 to 20 atoms): 234 to 328 s each on 16 vCPUs (AMD EPYC).", "relaxation of the lowest candidates by B3LYP-D4 in C-PCM water, in PySCF, 3 runs (5 to 13 atoms): 17 to 147 s each on 4 vCPUs (AMD EPYC).", "vibrations by B3LYP-D4 in C-PCM water, in PySCF, 3 runs (5 to 13 atoms): 15 to 181 s each on 4 vCPUs (AMD EPYC).", "search by a learned potential (OrbMol-v2) plus a model of solvation, 2 runs (5 to 6 atoms): 18 to 72 s each on 4 vCPUs (AMD EPYC).", "def2-TZVPD single points in PySCF, in four functionals in SMD water, and in ωB97M-V also in C-PCM and a vacuum, 5 runs (33 atoms): 803 to 938 s each on 8 vCPUs (AMD EPYC, Intel Xeon).", "def2-TZVPD single points in PySCF, in four functionals in SMD water, and in ωB97M-V also in C-PCM and a vacuum, 5 runs (5 to 20 atoms): 28 to 327 s each on 4 vCPUs (AMD EPYC)."]}